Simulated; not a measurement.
{"formula": "La6Ge2Te3S", "space_group": "C2/m", "property": "electric field gradients and quadrupole couplings", "method": {"name": "r²SCAN+rVV10", "program": "dft", "known_error": "In our tests on 74 crystals, 83 quadrupole couplings of various elements lay typically 10% from the measured ones, and within 25% four times in five, though small ones can be far off."}, "notes": ["The gradients are for atoms at rest. Vzz is the tensor's principal value of largest size. A coupling is the size of eQVzz/h, for the isotope's tabulated quadrupole moment Q (Stone, IAEA, INDC(NDS)-0833, 2021). A site's number counts its element's sites in the structure's order.", "Spin–orbit coupling is left out, which can move the gradients at and beside Te. In our tests it moved some heavy elements' by next to nothing, and Bi's in Bi₂Se₃ by over half."], "caution": "Some of these results are doubtful; see the notes after them.", "values": {"sites": {"La1": {"Vzz_1e21_V_per_m2": 6.98, "asymmetry": 0.14, "Vzz_axis": "along its bonds to S and Te", "isotope": "139La", "quadrupole_coupling_size_MHz": 34.8, "highest_NQR_line_MHz": 7.43}, "La2": {"Vzz_1e21_V_per_m2": 0.83, "asymmetry": 0.49, "Vzz_axis": "at 64° to its shortest bond (to Ge)", "isotope": "139La", "quadrupole_coupling_size_MHz": 4.12, "highest_NQR_line_MHz": 0.861}, "La3": {"Vzz_1e21_V_per_m2": -7.02, "asymmetry": 0.03, "Vzz_axis": "along its bonds to Ge and Te", "isotope": "139La", "quadrupole_coupling_size_MHz": 34.9, "highest_NQR_line_MHz": 7.49}, "Ge": {"Vzz_1e21_V_per_m2": 0.87, "asymmetry": 0.89, "isotope": "73Ge", "quadrupole_coupling_size_MHz": 4.11, "highest_NQR_line_MHz": 0.639}, "Te1": {"Vzz_1e21_V_per_m2": 2.72, "asymmetry": 0.79}, "Te2": {"Vzz_1e21_V_per_m2": -1.66, "asymmetry": 0.98}, "S": {"Vzz_1e21_V_per_m2": -0.86, "asymmetry": 0.26, "isotope": "33S", "quadrupole_coupling_size_MHz": 1.44, "highest_NQR_line_MHz": 0.726}}}, "structure": {"cell": {"a": 19.582, "b": 4.431, "c": 8.992, "beta": 104.97}, "sites": [["La", "4i", 0.1609, 0, 0.5973], ["La", "4i", 0.1723, 0, 0.0686], ["La", "4i", 0.4936, 0, 0.2651], ["Ge", "4i", 0.3357, 0, 0.1716], ["Te", "2a", 0, 0, 0], ["Te", "4i", 0.3338, 0, 0.6665], ["S", "2c", 0, 0, 0.5]], "relaxed_in": "r²SCAN+rVV10", "starting_structure": "a calculated one from the Alexandria database"}, "ground_state": {"method": "r²SCAN+rVV10", "program": "dft", "energy_above_hull_meV_per_atom": 17, "magnetic_order": "none"}, "notes_on_the_results": {"notes": ["At Ge, Te1, Te2 and S, a coarser mesh of k-points may change the gradient by up to a quarter, or by 0.04 × 10²¹ V/m² where it is small.", "Where the asymmetry is near 1, Vzz's sign and axis say little."]}, "run_times": {"this_property": ["r²SCAN+rVV10 single point with electric field gradients, 2 runs (12 atoms): 21 s (288 k-points) and 33 s (525 k-points) on 16 vCPUs (AMD EPYC)."]}}